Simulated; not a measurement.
{"material": "amorphous SiO₂/largely crystalline HfO₂ with an oxide layer of 50% Gd and 50% Nb", "family": "dipole layers between amorphous silica and largely crystalline hafnia", "design": {"dopant": "Nb", "codopant": "Gd", "share": 50}, "added_cations_1e14_per_cm2": {"Gd": 3.63, "Nb": 3.63}, "method": "Learned potentials made this structure. NEP89 quenched the two films, and PET-MAD relaxed them, and then, with every mass set to 25 u, melted the middle of the stack at 5000 K, held it at 3200 K for 4.5 ps, cooled it to 1400 K in 9 ps and then to 100 K, and relaxed it. r²SCAN in VASP at 420 eV (PAW, Γ point, dipole correction) then relaxed it for up to 12 steps, towards 0.12 eV/Å. Atoms tagged 0 stayed where the potentials put them, and those tagged 2 moved as one body. A threshold shift is the vacuum step of a blank, which is the same stack with a layer of HfO₂, less this stack's. The learned potential is poor for open 4f shells, so it melted Y in place of Gd, and only the DFT relaxation tells the two apart. There Gd is trivalent, with its 4f electrons held in the core, so their levels are left out of the gap. Our DFT code has no PAW file of Eu, Gd or Yb with 4f in the core, so VASP calculated these cells. The undoped ones are our DFT code's.", "check_against_measurements": "This method missed its check: for six elements, differences between mean shifts were 0.32 V off, where 0.25 was allowed and predicting no change gives 0.44. That supports a large change's direction, and not its size. The other quantities are unchecked. Measured with Gd alone, in other stacks: about −0.35 V from a cap of unknown dose, though +0.11 V without the gate's silicon overlayer (Caraveo-Frescas et al., Applied Physics Letters, 2012). No measured shift was compared for Nb.", "limits": "There is no silicon channel, gate metal or fixed charge, and the layer was put at the interface by hand. The potentials have no explicit long-range electrostatics. PET-MAD's energies favour large dipoles more than r²SCAN's do, so it probably exaggerates differences between layers. The slab's free faces can set its gap. The melt's height is fixed by an assumed volume for each oxide, which the added thickness mostly repeats.", "note": "This is one small glass. Its step scatters from glass to glass by 0.6 to 1.2 V, depending on the layer, so only the mean of many is a prediction. A state's shares are of its weight inside VASP's PAW spheres, and another division would give other shares.", "zero_of_the_shifts": "The blank only adds HfO₂ to HfO₂, which should shift nothing, yet its vacuum step lies 0.26 ± 0.05 V from that of the stack with no layer, for an unknown cause. So the zero of these shifts is unsure by about that much, and those from the blank were mostly more negative than the measured ones. This layer's mean shift is negative from the blank and positive from the stack with no layer, so the calculation doesn't show which way it moves a threshold.", "threshold_shift_of_all_cells_V": {"mean": -0.213, "standard_error": 0.074, "cells": 127, "mean_from_the_stack_with_no_layer": 0.05}, "r2SCAN": {"vacuum_step_hafnia_less_silica_eV": -0.882, "slab_gap_eV": 3.6, "highest_filled_state_shares": {"Si": 0.0, "O": 0.89, "Hf": 0.05, "Gd": 0.06, "Nb": 0.01}, "lowest_empty_state_shares": {"Si": 0.0, "O": 0.13, "Hf": 0.1, "Gd": 0.02, "Nb": 0.75}, "threshold_shift_V": -0.591, "largest_force_left_eV_per_angstrom": 0.143, "dopants": {"Gd": {"effective_coordination_number": 4.23, "oxygen_bond_angstrom": 2.217, "share_of_its_oxygens_on_Si": 0.27, "share_of_its_oxygens_on_Hf": 0.47}, "Nb": {"effective_coordination_number": 4.57, "oxygen_bond_angstrom": 1.933, "share_of_its_oxygens_on_Si": 0.11, "share_of_its_oxygens_on_Hf": 0.63}}, "Si_O_Si_bridges": 45, "oxygens_on_one_Si": 6, "O_O_bonds": 0}, "structure_from_the_learned_potentials": {"cell_angstrom": [10.5, 10.5, 30.0], "elements": "Si Si O O O O O Si O O Si O O O Si O O O Si O O Si Si O O O O Si O O O O Si O Si O Si O Si O O O O O Si O Si Si Si O O Si Si O O O O O O Si O O O O O Si O Si Si O Si O O O O Hf O Hf Hf Hf O O O O O O Hf Hf Hf O O O Hf Hf Hf O O O O O Hf O O O O Hf Hf O O Hf O Hf O O O Hf Hf O O O Hf Hf O O Hf O Hf Hf O Hf O Hf O O O O O O O O O O O O O O Gd O Gd Nb Nb Gd Nb O O O Nb O O Gd O O O O O O O O", "tags": "000111010100000011001001000110110001111011011111100000000101101100010110222122122112112112122112112122221111222212121212121111222122111111112222111111111111111111111111", "positions_angstrom": [[7.484, 8.54, 6.405], [7.099, 0.85, 6.393], [1.597, 6.34, 6.062], [6.904, 2.732, 17.711], [5.227, 4.416, 12.328], [5.83, 9.946, 11.954], [4.735, 9.194, 9.071], [1.916, 9.411, 11.783], [6.748, 2.186, 5.527], [0.472, 9.999, 11.432], [2.865, 2.581, 6.53], [6.34, 3.605, 7.637], [8.898, 7.745, 6.451], [1.711, 3.65, 6.093], [1.023, 4.974, 6.704], [5.766, 0.5, 7.293], [2.909, 5.638, 12.498], [7.885, 4.526, 12.098], [5.43, 6.338, 6.168], [4.28, 2.982, 5.89], [6.988, 1.952, 11.866], [6.027, 9.98, 8.543], [9.657, 0.68, 8.223], [9.628, 2.602, 11.58], [5.428, 6.012, 7.783], [2.886, 7.628, 8.019], [1.308, 4.886, 8.306], [3.639, 4.312, 11.949], [1.343, 6.426, 10.604], [9.919, 5.189, 6.512], [6.702, 0.389, 9.693], [0.265, 5.999, 13.041], [6.574, 5.019, 8.42], [10.076, 2.051, 9.018], [5.82, 3.424, 6.096], [1.493, 2.783, 10.363], [6.935, 0.36, 11.283], [2.995, 2.97, 12.619], [1.534, 6.502, 12.239], [6.456, 7.503, 5.739], [3.748, 1.546, 10.598], [10.02, 4.61, 10.008], [7.07, 8.876, 7.953], [1.896, 8.055, 12.677], [6.463, 5.194, 11.606], [6.411, 4.953, 10.012], [8.258, 2.947, 12.327], [3.552, 1.468, 12.24], [9.537, 9.502, 10.848], [3.097, 2.569, 8.129], [2.08, 8.963, 5.933], [1.762, 10.338, 6.764], [2.645, 7.499, 6.415], [8.332, 1.097, 7.413], [2.472, 10.2, 8.207], [7.482, 9.965, 5.593], [10.321, 6.966, 8.463], [2.67, 8.902, 10.455], [4.007, 6.961, 5.725], [0.502, 5.788, 9.405], [8.438, 10.399, 11.643], [2.395, 1.121, 6.009], [9.488, 9.961, 9.283], [3.61, 4.143, 10.316], [0.201, 0.15, 7.093], [9.241, 6.435, 7.342], [7.943, 5.784, 8.033], [10.42, 3.038, 10.224], [3.154, 8.936, 8.941], [9.291, 7.972, 11.231], [2.986, 2.746, 9.736], [5.884, 4.93, 5.441], [5.595, 4.122, 22.543], [5.597, 7.622, 22.536], [8.122, 0.629, 22.737], [0.077, 7.656, 20.466], [8.119, 7.627, 22.734], [4.338, 0.622, 24.12], [5.211, 0.573, 20.424], [9.588, 4.124, 24.132], [2.868, 7.619, 22.727], [2.484, 9.093, 17.017], [8.1, 2.735, 13.917], [0.348, 0.635, 22.539], [9.14, 0.728, 18.803], [1.48, 5.863, 20.903], [4.34, 4.12, 24.126], [5.444, 4.114, 17.155], [2.729, 9.322, 19.138], [5.628, 2.374, 24.5], [4.04, 7.603, 18.564], [0.344, 4.122, 22.549], [9.588, 7.625, 24.121], [8.145, 5.97, 18.888], [10.473, 4.055, 20.452], [3.189, 2.368, 24.555], [1.497, 9.367, 20.847], [3.954, 4.05, 18.513], [0.38, 9.377, 24.483], [6.719, 9.292, 20.914], [1.756, 9.373, 23.016], [0.346, 7.621, 22.538], [2.872, 0.625, 22.73], [3.189, 9.37, 24.541], [6.838, 7.649, 18.951], [0.07, 0.622, 20.43], [5.37, 4.229, 20.426], [1.284, 0.436, 18.776], [8.438, 5.88, 24.554], [9.592, 0.626, 24.124], [5.599, 0.632, 22.541], [1.752, 2.372, 23.029], [9.782, 8.088, 15.157], [5.628, 9.373, 24.488], [9.905, 0.332, 15.533], [7.004, 5.875, 23.026], [2.686, 2.332, 18.995], [8.12, 4.126, 22.746], [6.349, 4.94, 18.732], [3.19, 5.875, 24.552], [2.581, 5.784, 19.17], [7.007, 9.377, 23.024], [1.486, 2.281, 20.781], [8.874, 3.93, 19.071], [5.456, 7.56, 20.399], [6.797, 2.55, 20.743], [4.337, 7.62, 24.116], [1.752, 5.87, 23.028], [8.441, 9.376, 24.552], [7.97, 9.381, 19.186], [0.378, 5.877, 24.5], [7.004, 2.376, 23.031], [3.81, 0.558, 18.912], [9.487, 5.907, 20.476], [9.446, 2.281, 20.758], [2.688, 0.122, 12.569], [6.704, 5.875, 20.966], [9.428, 9.41, 20.668], [4.132, 5.856, 20.494], [1.44, 7.513, 18.963], [8.44, 2.375, 24.56], [5.628, 5.874, 24.492], [0.38, 2.372, 24.503], [2.868, 4.121, 22.743], [4.268, 2.461, 20.484], [2.392, 2.165, 17.042], [1.352, 0.462, 16.565], [4.797, 1.38, 13.272], [5.571, 8.347, 13.283], [6.339, 1.933, 14.223], [3.738, 7.372, 16.586], [0.061, 7.089, 16.921], [8.552, 9.569, 15.405], [6.913, 0.412, 14.981], [5.015, 5.949, 16.466], [8.965, 5.797, 17.137], [7.952, 2.214, 19.17], [6.669, 0.521, 19.098], [2.258, 6.249, 16.85], [8.848, 6.981, 13.044], [1.379, 4.146, 18.975], [5.555, 3.103, 15.381], [9.405, 7.818, 18.739], [7.95, 9.309, 17.07], [4.188, 8.15, 14.98], [6.57, 6.683, 12.191], [4.214, 9.233, 20.57], [7.537, 8.511, 14.026]]}, "structure_after_r2SCAN": {"cell_angstrom": [10.5, 10.5, 30.0], "elements": "Si Si O O O O O Si O O Si O O O Si O O O Si O O Si Si O O O O Si O O O O Si O Si O Si O Si O O O O O Si O Si Si Si O O Si Si O O O O O O Si O O O O O Si O Si Si O Si O O O O Hf O Hf Hf Hf O O O O O O Hf Hf Hf O O O Hf Hf Hf O O O O O Hf O O O O Hf Hf O O Hf O Hf O O O Hf Hf O O O Hf Hf O O Hf O Hf Hf O Hf O Hf O O O O O O O O O O O O O O Gd O Gd Nb Nb Gd Nb O O O Nb O O Gd O O O O O O O O", "tags": "000111010100000011001001000110110001111011011111100000000101101100010110222122122112112112122112112122221111222212121212121111222122111111112222111111111111111111111111", "positions_angstrom": [[7.484, 8.54, 6.405], [7.099, 0.85, 6.393], [1.597, 6.34, 6.062], [6.775, 2.447, 17.715], [5.246, 4.348, 12.324], [5.824, 9.914, 11.952], [4.735, 9.194, 9.071], [1.903, 9.398, 11.772], [6.748, 2.186, 5.527], [0.477, 10.02, 11.414], [2.865, 2.581, 6.53], [6.34, 3.605, 7.637], [8.898, 7.745, 6.451], [1.711, 3.65, 6.093], [1.023, 4.974, 6.704], [5.766, 0.5, 7.293], [2.967, 5.645, 12.469], [7.884, 4.458, 12.14], [5.43, 6.338, 6.168], [4.28, 2.982, 5.89], [6.995, 1.912, 11.882], [6.027, 9.98, 8.543], [9.657, 0.68, 8.223], [9.646, 2.572, 11.572], [5.428, 6.012, 7.783], [2.886, 7.628, 8.019], [1.308, 4.886, 8.306], [3.658, 4.284, 11.951], [1.368, 6.408, 10.592], [9.919, 5.189, 6.512], [6.701, 0.383, 9.695], [0.317, 5.908, 13.021], [6.574, 5.019, 8.42], [10.076, 2.051, 9.018], [5.82, 3.424, 6.096], [1.504, 2.778, 10.362], [6.928, 0.326, 11.287], [2.999, 2.948, 12.62], [1.561, 6.47, 12.227], [6.456, 7.503, 5.739], [3.76, 1.535, 10.596], [10.024, 4.604, 10.01], [7.07, 8.876, 7.953], [1.872, 8.039, 12.662], [6.479, 5.118, 11.596], [6.443, 4.875, 10.004], [8.289, 2.882, 12.35], [3.563, 1.442, 12.238], [9.548, 9.488, 10.841], [3.097, 2.569, 8.129], [2.08, 8.963, 5.933], [1.762, 10.338, 6.764], [2.645, 7.499, 6.415], [8.332, 1.097, 7.413], [2.472, 10.2, 8.207], [7.482, 9.965, 5.593], [10.321, 6.966, 8.463], [2.662, 8.884, 10.45], [4.007, 6.961, 5.725], [0.503, 5.785, 9.408], [8.433, 10.367, 11.632], [2.395, 1.121, 6.009], [9.486, 9.957, 9.277], [3.623, 4.131, 10.315], [0.201, 0.15, 7.093], [9.241, 6.435, 7.342], [7.943, 5.784, 8.033], [10.433, 3.032, 10.224], [3.154, 8.936, 8.941], [9.353, 7.955, 11.241], [2.996, 2.736, 9.736], [5.884, 4.93, 5.441], [5.528, 3.825, 22.526], [5.53, 7.325, 22.519], [8.056, 0.331, 22.72], [0.021, 7.368, 20.46], [8.053, 7.33, 22.717], [4.272, 0.325, 24.103], [5.162, 0.27, 20.429], [9.521, 3.827, 24.115], [2.802, 7.322, 22.71], [2.508, 8.84, 17.048], [8.185, 2.61, 13.93], [0.281, 0.338, 22.521], [9.082, 0.419, 18.814], [1.43, 5.591, 20.899], [4.273, 3.823, 24.108], [5.349, 3.867, 17.192], [2.681, 9.031, 19.162], [5.561, 2.077, 24.483], [3.96, 7.29, 18.621], [0.277, 3.825, 22.532], [9.522, 7.328, 24.104], [8.079, 5.685, 18.9], [10.413, 3.767, 20.442], [3.122, 2.071, 24.537], [1.436, 9.082, 20.833], [3.889, 3.814, 18.586], [0.313, 9.08, 24.466], [6.657, 9.006, 20.911], [1.69, 9.076, 22.998], [0.279, 7.324, 22.521], [2.806, 0.328, 22.712], [3.123, 9.073, 24.524], [6.778, 7.362, 18.969], [0.019, 0.333, 20.413], [5.309, 3.957, 20.433], [1.235, 0.162, 18.745], [8.372, 5.583, 24.536], [9.525, 0.329, 24.106], [5.532, 0.335, 22.524], [1.686, 2.075, 23.011], [9.696, 7.837, 15.096], [5.561, 9.076, 24.47], [9.933, 0.091, 15.535], [6.938, 5.578, 23.008], [2.669, 2.07, 19.042], [8.053, 3.828, 22.729], [6.287, 4.66, 18.738], [3.123, 5.578, 24.534], [2.538, 5.515, 19.195], [6.94, 9.08, 23.007], [1.431, 1.983, 20.781], [8.826, 3.66, 19.06], [5.388, 7.266, 20.402], [6.728, 2.244, 20.757], [4.27, 7.322, 24.098], [1.685, 5.572, 23.011], [8.374, 9.078, 24.535], [7.914, 9.084, 19.207], [0.312, 5.58, 24.482], [6.937, 2.079, 23.013], [3.74, 0.266, 18.971], [9.446, 5.615, 20.464], [9.404, 1.992, 20.743], [2.689, 0.099, 12.551], [6.653, 5.58, 20.953], [9.38, 9.122, 20.663], [4.078, 5.573, 20.53], [1.372, 7.232, 18.952], [8.374, 2.078, 24.542], [5.561, 5.576, 24.475], [0.313, 2.075, 24.485], [2.802, 3.824, 22.726], [4.228, 2.178, 20.476], [2.53, 1.926, 17.074], [1.441, 0.246, 16.521], [4.785, 1.322, 13.28], [5.493, 8.238, 13.237], [6.381, 1.827, 14.222], [3.686, 7.116, 16.586], [-0.026, 6.819, 16.902], [8.503, 9.396, 15.412], [6.908, 0.302, 15.058], [4.993, 5.702, 16.511], [8.844, 5.532, 17.122], [7.88, 1.924, 19.167], [6.598, 0.202, 19.087], [2.197, 5.978, 16.818], [8.847, 6.874, 13.037], [1.328, 3.871, 18.992], [5.595, 3.035, 15.352], [9.329, 7.515, 18.761], [7.933, 9.038, 17.092], [4.144, 7.91, 14.961], [6.561, 6.626, 12.115], [4.162, 8.936, 20.577], [7.467, 8.416, 13.982]]}, "run_times": ["melt and quench of 2 cells with the learned potential PET-MAD, 64 runs (168 atoms): 2,176 to 6,065 s each on 4 vCPUs (AMD EPYC, Intel Xeon).", "r²SCAN relaxation in VASP, 128 runs (168 atoms): 936 to 8,833 s each on 16 vCPUs (AMD EPYC, Intel Xeon).", "HSE06 single point in VASP, 4 runs (168 atoms): 1,689 to 2,091 s each on 16 vCPUs (AMD EPYC)."]}